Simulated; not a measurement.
{"reaction": "Rh(hfac)(chd) → Rh(hfac) + chd", "what": "Loss of chd from (1,3-cyclohexadiene)(hexafluoroacetylacetonato)rhodium as a neutral molecule, in the gas", "ligands": {"hfac": "hexafluoroacetylacetonato", "chd": "1,3-cyclohexadiene"}, "about": "Each species is calculated as one uncharged molecule in vacuum, in its lowest form found, whatever its form in a real solid, liquid or vapour. Molecules are chosen to fill series, and some have never been made.", "series": ["Loss of chd from Rh(chd)Z as a neutral molecule, in the gas"], "method": {"program": "The DFT code, in Gaussian basis sets, with all electrons and scalar relativity (X2C).", "structures": "Shapes, conformers and spins were searched with the learned potential OrbMol-v2. The lowest few of each spin were then relaxed in PBE0-D3(BJ), which also gave the harmonic vibrations. That used x2c-TZVPPall on C and H, and the energies' basis on other atoms.", "energies": "Single points on those structures, each with a search for lower electronic states, in x2c-TZVPPall (quadruple zeta from K on) with added diffuse functions, and with no counterpoise correction. Open shells are unrestricted, and so is a singlet where that lowers it. Each species has the spin that is lowest in ωB97M-V, which is the main method. ωB97M(2) is a double hybrid. Its second-order term can fail badly for a partly filled d shell, above all in the first row.", "CCSD(T)": "On restricted Hartree–Fock orbitals, in x2c-TZVPPall, plus MP2's change on going to x2c-QZVPPall with added diffuse functions. Hf to Hg instead have cc-pwCVTZ-PP and cc-pwCVQZ-PP, with core potentials. The valence is correlated, with any shells just under it, and the rest is frozen. It isn't extrapolated to a complete basis.", "thermal_terms": "An ideal gas at 1 bar, of rigid rotors with PBE0-D3(BJ)'s unscaled harmonic vibrations. The entropy of modes under about 100 cm⁻¹ is damped by Grimme's formula. Only one conformer counts, so entropies and free energies of floppy molecules are rough. All the methods share these terms, and the spin–orbit shift.", "charges_and_bond_orders": "Intrinsic charges and spin populations come from the DFT code's own form of intrinsic atomic orbitals, and bond orders are Wiberg–Mayer indices in similar orbitals.", "spin_orbit_coupling": "Its shift is that of self-consistent two-component PBE0, in a triple-zeta basis with spin–orbit core potentials on heavy atoms. A light degenerate radical has its first-order lowering instead, and a free F, Cl or Br atom has its hydride's shift plus that lowering (an atom's from the DFT code's built-in PBE atom)."}, "check_against_measurements": "This reaction counts as unchecked, as the check had too few cases like it. On 25 measured binding enthalpies of neutral ligands (mostly CO on transition metals, and amines and ethers on group 13), ωB97M-V is off by a mean of 13 kJ/mol (12%), and misses the marks that were set beforehand.", "check_of_the_search": "Of 139 random reactions that were searched again, with 2.5 times the effort and other random starts, 0 of 263 species and 2 of 32 saddles came out over 4 kJ/mol lower. The largest fall in a barrier was 41 kJ/mol (13%). The reaction enthalpies moved by a mean of 0.1 kJ/mol (0.04%). That leaves out 1 whose repeat hadn't ended.", "doubts": ["Some of these results are doubtful; see the notes after them."], "products_less_reactants": {"enthalpy_at_298_K_kJ_per_mol": {"ωB97M-V": 292.3, "PBE0-D3(BJ)": 312.7, "r²SCAN-D4": 345.3, "ωB97M(2)": 358.1, "CCSD(T)": 349.9}, "agreement": "The 5 values agree on its sign. They span 66 kJ/mol, or 23% of ωB97M-V's.", "its_parts_kJ_per_mol": {"ωB97M-V electronic energy": 302.4, "spin–orbit shift": -2.1, "PBE0-D3(BJ) zero-point energy": -9.7, "heating to 298 K": 1.7}, "PBE0-D3(BJ)_entropy_at_298_K_J_per_mol_K": 213, "ωB97M-V_Gibbs_energy_at_1_bar_kJ_per_mol": {"298 K": 229, "500 K": 184, "700 K": 139}, "D3(BJ)_dispersion's_part_of_PBE0's_value_kJ_per_mol": 15.7}, "the_broken_bond_in_PBE0-D3(BJ)": {"ligand": "chd", "binds": "by 4 of its 4 possible donor atoms", "distances_Å": {"Rh–C": [2.067, 2.067, 2.113, 2.114]}, "sum_of_those_bonds'_orders": 1.99, "ligand's_intrinsic_charge_e": -0.02, "ligand's_Bader_charge_e": 0.04, "electronic_energy_to_part_the_unrelaxed_fragments_kJ_per_mol": 458, "their_relaxation_afterwards_kJ_per_mol": {"the rest": -6, "the ligand": -127}}, "ceilings_on_the_rate": {"method": "A rough ceiling, as no path was searched: the equilibrium constant, times the rate at which the two products would rejoin if every collision of hard spheres 5 Å across did so, and at most kT/h. A barrier to rejoining, a change of spin or the need to line up makes the real rate lower, perhaps by powers of ten. It's the forward rate alone, in the high-pressure limit, so a small molecule at a reactor's pressure can be far slower, and a surface far faster. The rates aren't checked against measurements, and an error of 10 kJ/mol changes one 8-fold at 300 °C. The methods share their entropies, whose error can be tenfold too, and isn't in the spread.", "200 °C": {"log10_of_the_rate_per_s": {"ωB97M-V": -11.3, "PBE0-D3(BJ)": -13.5, "r²SCAN-D4": -17.1, "ωB97M(2)": -18.5, "CCSD(T)": -17.6}, "spread_across_methods_in_powers_of_ten": 7.3, "in_ωB97M-V": {"set_by": "the products' parting", "ΔH_kJ_per_mol": 291, "log10_of_the_prefactor_of_exp(−ΔH/RT)_per_s": 20.8}}, "300 °C": {"log10_of_the_rate_per_s": {"ωB97M-V": -5.6, "PBE0-D3(BJ)": -7.5, "r²SCAN-D4": -10.4, "ωB97M(2)": -11.6, "CCSD(T)": -10.9}, "spread_across_methods_in_powers_of_ten": 6.0, "in_ωB97M-V": {"set_by": "the products' parting", "ΔH_kJ_per_mol": 289, "log10_of_the_prefactor_of_exp(−ΔH/RT)_per_s": 20.8}}, "400 °C": {"log10_of_the_rate_per_s": {"ωB97M-V": -1.6, "PBE0-D3(BJ)": -3.2, "r²SCAN-D4": -5.8, "ωB97M(2)": -6.8, "CCSD(T)": -6.1}, "spread_across_methods_in_powers_of_ten": 5.1, "in_ωB97M-V": {"set_by": "the products' parting", "ΔH_kJ_per_mol": 288, "log10_of_the_prefactor_of_exp(−ΔH/RT)_per_s": 20.7}}}, "species": [{"species": "Rh(hfac)(chd)", "name": "(1,3-cyclohexadiene)(hexafluoroacetylacetonato)rhodium", "formula": "C11H9F6O2Rh", "spin": "singlet", "spins_tried": ["singlet", "triplet"], "starts_relaxed": {"by the learned potential": 54, "by DFT, until clearly higher": 6}, "in_PBE0-D3(BJ)": {"bonds_to_the_centre": [{"ligand": "hfac", "count": 1, "binds": "by 2 of its 2 possible donor atoms", "distances_Å": {"Rh–O": [2.05, 2.05]}, "sum_of_those_bonds'_orders": 0.65, "ligand's_intrinsic_charge_e": -0.61}, {"ligand": "chd", "count": 1, "binds": "by 4 of its 4 possible donor atoms", "distances_Å": {"Rh–C": [2.067, 2.067, 2.113, 2.114]}, "sum_of_those_bonds'_orders": 1.99, "ligand's_intrinsic_charge_e": -0.02}], "angles_degrees": {"O–Rh–O": [89], "O–Rh–chd": [136]}, "centre's_charge_e": {"intrinsic": 0.63, "Bader": 0.68}, "dipole_moment_D": 3.84, "highest_filled_level_eV": -6.61, "orbital_gap_eV": 4.24, "zero_point_energy_kJ_per_mol": 507.5, "entropy_at_298_K_J_per_mol_K": 581, "strongest_harmonic_infrared_bands_[cm⁻¹,km/mol]": [[1194, 467], [1221, 165], [1235, 486], [1281, 438], [1679, 317]], "atoms_Å": "Rh 0.000 0.000 0.000; F -1.507 -4.414 -0.635; C -0.435 -4.306 0.151; F 0.367 -5.340 -0.109; F -0.841 -4.413 1.417; C 0.251 -2.950 -0.073; O -0.503 -1.980 0.175; C 1.569 -2.936 -0.516; C 2.251 -1.755 -0.789; C 3.686 -1.843 -1.330; F 4.525 -1.198 -0.519; F 4.119 -3.100 -1.447; F 3.759 -1.274 -2.535; O 1.852 -0.573 -0.668; H 2.070 -3.874 -0.683; C -0.960 2.192 -1.659; C -2.220 1.438 -1.216; C -1.992 0.702 0.077; C -1.218 1.238 1.120; C -0.038 1.942 0.704; C 0.169 1.993 -0.684; H -0.637 1.848 -2.643; H -1.157 3.265 -1.763; H -2.521 0.718 -1.979; H -3.068 2.121 -1.093; H -2.744 -0.032 0.350; H -1.382 0.992 2.162; H 0.714 2.243 1.424; H 1.155 2.296 -1.024"}}, {"species": "Rh(hfac)", "name": "(hexafluoroacetylacetonato)rhodium", "formula": "C5HF6O2Rh", "spin": "triplet", "⟨S²⟩_in_ωB97M-V": 2.004, "spins_tried": ["singlet", "triplet", "quintet"], "electronic_energies_of_other_low_spins_over_this_one_kJ_per_mol": {"broken-symmetry singlet (a mixture of spins, with ⟨S²⟩ = 0.31 in ωB97M-V)": {"ωB97M-V": 4.4, "PBE0-D3(BJ)": 3.2, "r²SCAN-D4": -5.2, "ωB97M(2)": -7.2}}, "starts_relaxed": {"by the learned potential": 58, "by DFT, until clearly higher": 6}, "in_PBE0-D3(BJ)": {"bonds_to_the_centre": [{"ligand": "hfac", "count": 1, "binds": "by 2 of its 2 possible donor atoms", "distances_Å": {"Rh–O": [2.085, 2.085]}, "sum_of_those_bonds'_orders": 0.73, "ligand's_intrinsic_charge_e": -0.67}], "angles_degrees": {"O–Rh–O": [95]}, "centre's_charge_e": {"intrinsic": 0.67, "Bader": 0.72}, "centre's_intrinsic_spin_population": 1.84, "dipole_moment_D": 3.42, "highest_filled_level_eV": -6.63, "orbital_gap_eV": 3.58, "zero_point_energy_kJ_per_mol": 175.6, "entropy_at_298_K_J_per_mol_K": 491, "strongest_harmonic_infrared_bands_[cm⁻¹,km/mol]": [[1192, 665], [1222, 262], [1235, 416], [1286, 368], [1537, 311]], "atoms_Å": "Rh 0.000 0.000 0.000; F -2.095 -2.830 -3.978; C -1.619 -1.624 -3.663; F -2.586 -0.734 -3.891; F -0.609 -1.356 -4.492; C -1.143 -1.522 -2.202; O -0.703 -0.382 -1.926; C -1.255 -2.661 -1.402; C -0.882 -2.773 -0.061; C -1.095 -4.133 0.629; F -1.636 -5.051 -0.173; F 0.073 -4.611 1.063; F -1.898 -3.990 1.684; O -0.383 -1.923 0.711; H -1.671 -3.540 -1.865"}}, {"species": "chd", "name": "1,3-cyclohexadiene", "formula": "C6H8", "smiles": "C1=CCCC=C1", "spin": "singlet"}], "notes_on_the_results": {"doubts": ["ωB97M-V's reaction energy is 58 kJ/mol below CCSD(T)'s 360 (both electronic), so the main value is unsure.", "The methods disagree on the spin of Rh(hfac): the broken-symmetry singlet (a mixture of spins, with ⟨S²⟩ = 0.31 in ωB97M-V) is lower in r²SCAN-D4 and ωB97M(2). Every value is for the triplet."]}, "run_times": ["search over shapes, conformers and spins, with the learned potential OrbMol-v2, 3 runs (14 to 29 atoms): 26 to 392 s each on 4 vCPUs (AMD EPYC).", "PBE0-D3(BJ) relaxations and vibrations, in the DFT code (29 atoms): 1,597 s on 16 vCPUs (AMD EPYC).", "single points in four functionals, with PBE0's charges and bond orders, in the DFT code (29 atoms): 534 s on 16 vCPUs (AMD EPYC).", "PBE0-D3(BJ) relaxations and vibrations, in the DFT code (15 atoms): 2,978 s on 8 vCPUs (AMD EPYC).", "single points in four functionals, with PBE0's charges and bond orders, in the DFT code, 2 runs (15 atoms): 550 to 1,409 s each on 8 vCPUs (AMD EPYC, Intel Xeon).", "PBE0-D3(BJ) relaxations and vibrations, in the DFT code (14 atoms): 26 s on 4 vCPUs (AMD EPYC).", "single points in four functionals, with PBE0's charges and bond orders, in the DFT code (14 atoms): 58 s on 4 vCPUs (AMD EPYC).", "PBE0 single points without and with spin–orbit coupling, in the DFT code (29 atoms): 37 s on 16 vCPUs (AMD EPYC).", "CCSD(T) in a triple-zeta basis, and MP2 in a quadruple-zeta one, in the DFT code (29 atoms): 199 s on one H200.", "PBE0 single points without and with spin–orbit coupling, in the DFT code (15 atoms): 174 s on 8 vCPUs (AMD EPYC).", "CCSD(T) in a triple-zeta basis, and MP2 in a quadruple-zeta one, in the DFT code (15 atoms): 351 s on one H100.", "PBE0 single points without and with spin–orbit coupling, in the DFT code (14 atoms): 6 s on 4 vCPUs (AMD EPYC).", "CCSD(T) in a triple-zeta basis, and MP2 in a quadruple-zeta one, in the DFT code (14 atoms): 39 s on 16 vCPUs (AMD EPYC).", "PBE0-D3(BJ) single points of the two unrelaxed fragments, in the DFT code (15 atoms): 42 s on 8 vCPUs (AMD EPYC)."]}